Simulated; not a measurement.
{"formula": "NbP2O7", "space_group": "Pca2_1", "property": "lattice thermal conductivity", "of": {"temperature_K": 300}, "method": {"name": "harmonic phonons by finite displacements in r²SCAN", "program": "Our DFT code for the forces and phonopy 4.13 for the interpolation, with our own scripts for the force constants and sums", "known_error": "In our tests of r²SCAN, 11 of 136 crystals with a measured structure had an imaginary mode, and in 7 crystals whose lowest mode was at 20i to 73i cm⁻¹, VASP's lay within 9 cm⁻¹ of it."}, "notes": ["Wavevectors q are in the reciprocal axes of the conventional cell.", "The remaining notes are on the crystal's structure and ground state.", "r²SCAN can choose the wrong magnetic order, or give one to a crystal that really has none."], "caution": "Some of these results are doubtful; see the notes after them.", "structure": {"cell": {"a": 8.377, "b": 8.246, "c": 8.412}, "sites": [["Nb", "4a", 0.0078, 0.2471, 0], ["P", "4a", 0.0993, 0.3609, 0.3898], ["P", "4a", 0.1147, 0.8531, 0.1071], ["O", "4a", 0.0344, 0.7386, 0.9792], ["O", "4a", 0.0419, 0.8242, 0.2675], ["O", "4a", 0.0656, 0.3428, 0.2155], ["O", "4a", 0.0753, 0.5368, 0.4411], ["O", "4a", 0.0801, 0.0265, 0.0518], ["O", "4a", 0.2102, 0.815, 0.5976], ["O", "4a", 0.2392, 0.2988, 0.9359]], "relaxed_in": "r²SCAN", "starting_structure": "a calculated one from the Materials Project"}, "values": {"conductivity_W_per_m_K": null}, "ground_state": {"method": "r²SCAN", "program": "our DFT code", "energy_above_hull_meV_per_atom": 31, "magnetic_order": "ferromagnetic", "kind_of_order_is_decided_in_this_method": false}, "notes_on_the_results": {"notes": ["No conductivity was calculated, since the Boltzmann equation needs every phonon to be real.", "There are imaginary modes at 7 of the 8 wavevectors that were calculated. The lowest calculated mode is 64i cm⁻¹ at q = (1/2, 1/2, 1/2). It has 92% of its kinetic energy on O. O moves furthest. So the crystal would distort at 0 K, unless zero-point motion prevents it. Heat can make such a structure stable, which harmonic phonons can't show.", "The remaining notes are on the crystal's structure and ground state.", "The crystal's relaxation began in space group Pa-3 with 40 atoms in the primitive cell, and didn't keep that symmetry.", "Another structure of this formula, one built by analogy with a form of VP₂O₇, in space group P2_1, lies 15 meV per atom below the crystal.", "The magnetic order is undecided, since an order that lay near or below parallel spins in rougher runs has no final run on this structure.", "Without a U, the gap in r²SCAN of a compound with moments on an open d shell can be several times too narrow."]}, "run_times": {"this_property": ["Our DFT code, r²SCAN single point, 272 runs (spin-polarised): from 69 s (40 atoms, 128 k-points) to 16 min (80 atoms, 64 k-points) on 16 vCPUs, summing to 20 h.", "Our DFT code, PBEsol+U single point, 4 runs (spin-polarised): from 15 s (80 atoms, 8 k-points) to 94 s (80 atoms, 48 k-points) on 16 vCPUs, summing to 3.1 min.", "Our DFT code, PBEsol+U search for the lowest filling of the orbitals (80 atoms, 4 k-points, spin-polarised, light settings): 3.0 min on 16 vCPUs (AMD EPYC).", "Our DFT code, PBEsol+U relaxation (80 atoms, 8 k-points, spin-polarised, 7 steps): 64 s on 16 vCPUs (Intel Xeon).", "Our DFT code, PBEsol+U single point with band energies, 2 runs (40 atoms, 96 k-points, spin-polarised): 51 s (bands at 42 k-points) and 56 s (bands at 8 k-points) on 16 vCPUs.", "Our DFT code, PBEsol+U DFPT permittivity and Born charges with their ground state (40 atoms, 36 k-points, further k-points of its own for the field's response, spin-polarised): 2.8 min on 16 vCPUs (Intel Xeon).", "phonopy, phonon spectrum and thermal properties from given force constants (40 atoms): 12 s on 4 vCPUs (AMD EPYC).", "phonopy, phonon density of states from given force constants (40 atoms): 4 s on 4 vCPUs (AMD EPYC).", "Together these used 328 vCPU-hours."]}}